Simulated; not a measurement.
{"formula": "Sc3AuAl3Si2", "space_group": "P-62m", "property": "Bader charges", "method": {"name": "r²SCAN, with Bader's analysis of the density", "program": "our DFT code", "known_error": "In our tests on over 100 crystals, our DFT code's and VASP's mean charges of an element differed by 0.01 e in the median, and by about 0.3 e at most, in perchlorates, where our DFT code's match a calculation with all the electrons."}, "notes": ["A Bader charge is not an oxidation state: in a salt it's usually smaller, and in an alloy it also counts how the atoms share the space.", "Our own script averages the atoms' charges, and gives any maximum of the density on a bond between two like atoms of a non-metal or metalloid to those atoms.", "Electrons between the atoms, as in an electride, count as an atom's unless the density has a maximum there.", "The values leave out spin–orbit coupling."], "values": {"mean_charges_e": {"Sc": 1.48, "Au": -3.53, "Al": 1.43, "Si": -2.61}, "mean_basin_volumes_Å3": {"Sc": 11.6, "Au": 33.9, "Al": 9.5, "Si": 29.7}}, "structure": {"cell": {"a": 6.674, "c": 4.065}, "sites": [["Sc", "3f", 0.4205, 0, 0], ["Au", "1a", 0, 0, 0], ["Al", "3g", 0.7518, 0, 0.5], ["Si", "2d", "1/3", "2/3", 0.5]], "relaxed_in": "r²SCAN", "starting_structure": "a calculated one from the Alexandria database"}, "ground_state": {"method": "r²SCAN", "program": "our DFT code", "energy_above_hull_meV_per_atom": 0, "magnetic_order": "none"}, "run_times": {"this_property": ["Our DFT code, r²SCAN single point with Bader charges (9 atoms, 768 k-points): 30 s on 4 vCPUs (AMD EPYC)."]}}